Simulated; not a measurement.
{"formula": "NiCr2O4", "space_group": "Fd-3m", "property": "the elastic constants, and the bulk, shear and Young's moduli", "method": {"name": "small strains, starting from the crystal as relaxed in LAK", "program": "VASP 6.6.1", "run_in": "LAK", "as_run": ["VASP strained the relaxed crystal, in LAK."], "in_general": "The cell is strained slightly along each independent direction, its atoms are relaxed, and the elastic constants are read from the stresses, in the ground state's own method and magnetic order. The moduli are Hill's means for a dense polycrystal at 0 K. They say how a perfect crystal gives at first, and nothing of when it yields or breaks. Our DFT code, VASP or ABINIT gives the forces and stresses, and our own scripts fit the constants to them. Outside our DFT code they also relax the atoms, and they correct VASP's stress for its cutoff."}, "notes": ["VASP strained the relaxed crystal, in LAK."], "values": {"bulk_modulus_in_GPa": 189, "shear_modulus_in_GPa": 69, "Young's_modulus_in_GPa": 185}, "structure": {"origin_choice": 2, "cell": {"a": 8.406}, "sites": [["Ni", "8a", 0.125, 0.125, 0.125], ["Cr", "16d", 0.5, 0.5, 0.5], ["O", "32e", 0.2618, 0.2618, 0.2618]], "relaxed_in": "LAK", "starting_structure": "a measured one from the Crystallography Open Database"}, "notes_on_the_results": {"notes": ["Elastic constants in GPa (atoms relaxed under strains of about 1%, averaged over magnetic domains): C₁₁ = 256, C₁₂ = 156, C₄₄ = 85.6.", "A polycrystal, by Hill's mean: bulk modulus 189 GPa, shear modulus 69.0 GPa, Young's modulus 185 GPa, Poisson's ratio 0.34."]}, "run_times": {"this_calculation": ["The learned potential PET-OMat, finite-difference Hessian to precondition DFT's relaxation, 5 runs (14 atoms): 12 to 13 s each on 4 vCPUs (AMD EPYC), summing to 61 s.", "VASP, LAK relaxation in a fixed cell for the elastic constants, 6 runs (14 atoms, 5×5×5 k-mesh, spin-polarised): from 16 min (5 steps) to 64 min (11 steps) on 16 vCPUs, summing to 3.7 h.", "Together these used 59 vCPU-hours."]}}